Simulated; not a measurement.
{"formula": "NbSe2I2", "space_group": "C2/m", "property": "effective masses", "method": {"name": "r²SCAN+rVV10 without spin–orbit coupling or phonons, as the bare bands' conductivity masses, averaged over each edge's carriers at 300 K", "program": "The DFT code and BoltzTraP2 26.3.1", "known_error": "In our tests against HSE06 with spin–orbit coupling, r²SCAN's mean masses were 8% off for the electrons of 12 semiconductors and 13% off for the holes of nine, which were mostly too light."}, "notes": ["The layers lie in the ab plane.", "A carrier's mass is the harmonic mean over directions.", "The distance to the next band is the least at one k-point, among the states within 0.1 eV of the edge.", "Spin–orbit coupling on its heavy atoms can change the masses markedly.", "Coordinates of k are in the reciprocal axes of the conventional cell.", "The remaining notes are on the crystal's structure and ground state.", "The gap in r²SCAN+rVV10 is typically 20 to 30% too narrow, by our tests."], "structure": {"cell": {"a": 7.169, "b": 12.065, "c": 7.447, "beta": 109.97}, "sites": [["Nb", "4g", 0, 0.1211, 0], ["Se", "4i", 0.127, 0, 0.3131], ["Se", "4i", 0.3214, 0, 0.1247], ["I", "8j", 0.2352, 0.2031, 0.764]], "relaxed_in": "r²SCAN+rVV10", "starting_structure": "a calculated one from the Materials Project"}, "values": {"electron_mass_mₑ": 1.4, "electron_masses_by_direction_mₑ": {"at 6° from a": 0.74, "along b": 1.9, "at 6° from the normal to the ab plane": 5.4}, "electron_mass_within_layers_mₑ": 1.1, "electron_density_of_states_mass_mₑ": 2.3, "effective_density_of_conduction_states_at_300_K_per_cm3": 8.5e+19, "conduction_bottom_at": "zone-boundary point k = (0, 1, 0.5)", "distance_to_the_next_conduction_band_eV": 0.49, "hole_mass_mₑ": 2.0, "hole_masses_by_direction_mₑ": {"along b": 1.4, "at 6° from [101]": 1.5, "at 4° from [10−1]": 6.8}, "hole_mass_within_layers_mₑ": 1.9, "hole_density_of_states_mass_mₑ": 3.7, "effective_density_of_valence_states_at_300_K_per_cm3": 1.8e+20, "valence_top_at": "near k = (0.01, 0.54, 0.48)", "distance_to_the_next_valence_band_eV": 0.53}, "ground_state": {"method": "r²SCAN+rVV10", "program": "dft", "energy_above_hull_meV_per_atom": 0, "magnetic_order": "none"}, "run_times": {"this_property": ["r²SCAN+rVV10 single point with band energies, 5 runs (10 atoms, 32 k-points): from 6 s (bands at 55 k-points) to 73 s (bands at 320 k-points) on 16 vCPUs, summing to 2.5 min.", "r²SCAN+rVV10 single point with band energies, 2 runs (10 atoms, 32 k-points): 16 s (bands at 1 k-point) and 18 s (bands at 9 k-points) on 4 vCPUs (Intel Xeon).", "BoltzTraP2, band interpolation and Boltzmann transport (10 atoms, 3 bands, 572 irreducible k-points): 28 s on 4 vCPUs (AMD EPYC).", "Together these used 45 vCPU-minutes."]}}